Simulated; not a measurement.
{"formula": "TlHgAs3S6", "space_group": "P2_1/c", "property": "electric field gradients and quadrupole couplings", "method": {"name": "r²SCAN", "program": "dft", "known_error": "These runs use's own PAW data, which differ from the ground state's."}, "notes": ["The gradients are for atoms at rest. Vzz is the tensor's principal value of largest size. A coupling is the size of eQVzz/h, for the isotope's tabulated quadrupole moment Q (Stone, IAEA, INDC(NDS)-0833, 2021). A site's number counts its element's sites in the structure's order.", "Spin–orbit coupling is left out, which can move the gradients at and beside Tl and Hg. In our tests it moved some heavy elements' by next to nothing, and Bi's in Bi₂Se₃ by over half.", "We haven't compared a gradient at Tl and Hg with measurement, so the known error doesn't cover it.", "The remaining notes are on the crystal's structure and ground state.", "The gap in r²SCAN is typically 20 to 30% too narrow, by our tests."], "caution": "The crystal's structure or ground state is in some doubt; see the notes after the results.", "structure": {"cell": {"a": 6.103, "b": 11.759, "c": 17.183, "beta": 109.79}, "sites": [["Tl", "4e", 0.0689, 0.1157, 0.1912], ["Hg", "4e", 0.1805, 0.5986, 0.0973], ["As", "4e", 0.3123, 0.1661, 0.9176], ["As", "4e", 0.4061, 0.633, 0.931], ["As", "4e", 0.4477, 0.1308, 0.7466], ["S", "4e", 0.063, 0.6402, 0.9513], ["S", "4e", 0.2232, 0.6415, 0.7892], ["S", "4e", 0.2478, 0.1555, 0.3814], ["S", "4e", 0.3489, 0.636, 0.6169], ["S", "4e", 0.3698, 0.5565, 0.2419], ["S", "4e", 0.493, 0.1776, 0.0568]], "relaxed_in": "r²SCAN", "starting_structure": "a measured one from the Crystallography Open Database"}, "values": {"sites": {"Tl": {"Vzz_1e21_V_per_m2": 9.5, "asymmetry": 0.76}, "Hg": {"Vzz_1e21_V_per_m2": -50.5, "asymmetry": 0.37, "Vzz_axis": "towards a neighbouring S", "isotope": "201Hg", "quadrupole_coupling_size_MHz": 473, "highest_NQR_line_MHz": 242}, "As1": {"Vzz_1e21_V_per_m2": -21.9, "asymmetry": 0.39, "isotope": "75As", "quadrupole_coupling_size_MHz": 165, "highest_NQR_line_MHz": 84.5}, "As2": {"Vzz_1e21_V_per_m2": -18.4, "asymmetry": 0.32, "isotope": "75As", "quadrupole_coupling_size_MHz": 139, "highest_NQR_line_MHz": 70.5}, "As3": {"Vzz_1e21_V_per_m2": -19.0, "asymmetry": 0.17, "isotope": "75As", "quadrupole_coupling_size_MHz": 143, "highest_NQR_line_MHz": 71.8}, "S1": {"Vzz_1e21_V_per_m2": -16.7, "asymmetry": 0.65, "isotope": "33S", "quadrupole_coupling_size_MHz": 28.0, "highest_NQR_line_MHz": 15.0}, "S2": {"Vzz_1e21_V_per_m2": -18.7, "asymmetry": 0.4, "isotope": "33S", "quadrupole_coupling_size_MHz": 31.5, "highest_NQR_line_MHz": 16.1}, "S3": {"Vzz_1e21_V_per_m2": 15.7, "asymmetry": 0.18, "isotope": "33S", "quadrupole_coupling_size_MHz": 26.3, "highest_NQR_line_MHz": 13.2}, "S4": {"Vzz_1e21_V_per_m2": -19.2, "asymmetry": 0.44, "isotope": "33S", "quadrupole_coupling_size_MHz": 32.3, "highest_NQR_line_MHz": 16.7}, "S5": {"Vzz_1e21_V_per_m2": -15.2, "asymmetry": 0.68, "isotope": "33S", "quadrupole_coupling_size_MHz": 25.5, "highest_NQR_line_MHz": 13.7}, "S6": {"Vzz_1e21_V_per_m2": -18.0, "asymmetry": 0.53, "isotope": "33S", "quadrupole_coupling_size_MHz": 30.2, "highest_NQR_line_MHz": 15.8}}}, "ground_state": {"method": "r²SCAN", "program": "dft", "energy_above_hull_meV_per_atom": 0, "magnetic_order": "none"}, "notes_on_the_results": {"notes": ["The remaining notes are on the crystal's structure and ground state.", "Its volume ends 7% larger than in the measured structure from which it began, which is beyond the usual error."]}, "run_times": {"this_property": ["r²SCAN single point with electric field gradients (44 atoms, 36 k-points): 1.9 min on 4 vCPUs (Intel Xeon)."]}}